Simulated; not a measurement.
{"formula": "In3SbS6", "space_group": "P2_1/m", "property": "Seebeck coefficient against doping and temperature", "of": {"carriers": "electrons"}, "method": {"name": "Boltzmann equation at a constant relaxation time, on r²SCAN's bands with spin–orbit coupling and without rVV10", "program": "The DFT code and BoltzTraP2 26.3.1", "known_error": "In our only tests with gaps over 1 eV in r²SCAN, on three oxides and TiCoSb, whose gaps reach 2.2 eV, it fell short of all 14 measured coefficients, typically by a third. Our checks add no k-points between the lines that a note describes, so a value can occasionally be off by several times what they show, above all where many bands cross near an edge, as in a supercell."}, "notes": ["Each mass is that of one parabolic band with as many electrons and the same conductivity or Seebeck coefficient.", "The values without an axis are for grains of all orientations side by side. In so low a symmetry the axes are the conductivity's principal ones, which are found anew at each doping and temperature.", "While one sign of carrier conducts, the coefficient depends on how the relaxation time changes with energy, and not on its length. The second set of values has scattering in proportion to the density of states, which in doped crystals missed measurements by more, nearly always falling short, and sometimes had the wrong sign.", "The highest power factor is sought among the dopings of 10¹⁷ to 10²¹ per cm³ that give the coefficient the carriers' own sign, and leave the Fermi level within 0.5 eV of the gap.", "Doping only moves the Fermi level in the static crystal's bands, which is crude at 10²¹ per cm³. Phonon drag and polarons are left out, and whether the crystal can be so doped or so heated isn't calculated.", "The remaining notes are on the crystal's structure and ground state.", "The gap in r²SCAN+rVV10 is typically 20 to 30% too narrow, by our tests."], "values": {"net_doping_per_cm3": [1e+18, 1e+19, 1e+20, 1e+21], "seebeck_coefficient_microvolt_per_K": {"300 K": [-562, -364, -175, -52], "600 K": [-650, -452, -258, -99], "900 K": [-704, -506, -310, -132]}, "seebeck_coefficient_with_scattering_by_density_of_states_microvolt_per_K": {"300 K": [-519, -322, -135, -6], "600 K": [-599, -401, -207, -38], "900 K": [-648, -449, -253, -73]}, "seebeck_coefficient_by_axis_microvolt_per_K": {"best conducting": {"300 K": [-563, -365, -173, -41], "600 K": [-640, -442, -247, -89], "900 K": [-694, -496, -300, -125]}, "second": {"300 K": [-537, -340, -152, -77], "600 K": [-632, -434, -246, -125], "900 K": [-726, -529, -340, -151]}, "third": {"300 K": [-632, -436, -253, -49], "600 K": [-720, -521, -319, -94], "900 K": [-715, -516, -311, -128]}}, "conductivity_over_relaxation_time_1e18_per_ohm_m_s": {"300 K": [0.043, 0.43, 4.0, 28], "600 K": [0.035, 0.34, 3.3, 25], "900 K": [0.028, 0.28, 2.7, 22]}, "conductivity_over_relaxation_time_by_axis_1e18_per_ohm_m_s": {"best conducting": {"300 K": [0.088, 0.87, 8.4, 48], "600 K": [0.068, 0.68, 6.5, 44], "900 K": [0.053, 0.52, 5.1, 39]}, "second": {"300 K": [0.032, 0.31, 2.7, 22], "600 K": [0.021, 0.21, 2.0, 19], "900 K": [0.017, 0.17, 1.7, 17]}, "third": {"300 K": [0.0096, 0.097, 1.1, 13], "600 K": [0.014, 0.15, 1.5, 13], "900 K": [0.015, 0.15, 1.4, 11]}}, "undoped_seebeck_coefficient_microvolt_per_K": {"900 K": -608}, "undoped_seebeck_coefficient_with_scattering_by_density_of_states_microvolt_per_K": {"900 K": -795}, "undoped_seebeck_coefficient_by_axis_microvolt_per_K": {"best conducting": {"900 K": -674}, "second": {"900 K": -369}, "third": {"900 K": -659}}, "undoped_conductivity_over_relaxation_time_1e18_per_ohm_m_s": {"900 K": 0.00015}, "undoped_conductivity_over_relaxation_time_by_axis_1e18_per_ohm_m_s": {"best conducting": {"900 K": 0.00028}, "second": {"900 K": 9.4e-05}, "third": {"900 K": 8.9e-05}}, "undoped_carriers_of_each_sign_per_cm3": {"900 K": 4200000000000000.0}, "fermi_level_above_the_conduction_band_bottom_eV": {"300 K": [-0.11, -0.05, 0.02, 0.18], "600 K": [-0.27, -0.15, -0.03, 0.15], "900 K": [-0.47, -0.29, -0.1, 0.12]}, "conductivity_mass_in_electron_masses": {"300 K": [0.65, 0.66, 0.7, 1.0], "600 K": [0.82, 0.82, 0.85, 1.1], "900 K": [1.0, 1.0, 1.0, 1.3]}, "seebeck_mass_in_electron_masses": {"300 K": [1.7, 1.7, 1.7, 1.7], "600 K": [1.7, 1.7, 1.7, 1.8], "900 K": [1.7, 1.7, 1.7, 1.7]}, "highest_power_factor_over_relaxation_time_1e10_W_per_m_K2_s": {"300 K": 13, "600 K": 28, "900 K": 41}, "doping_at_that_power_factor_per_cm3": {"300 K": 1e+20, "600 K": 4e+20, "900 K": 6e+20}, "seebeck_coefficient_at_that_power_factor_microvolt_per_K": {"300 K": -158, "600 K": -158, "900 K": -167}, "gap_of_these_bands_eV": 1.84}, "structure": {"cell": {"a": 10.661, "b": 3.86, "c": 12.474, "beta": 116.49}, "sites": [["In", "2e", 0.0292, 0.25, 0.1329], ["In", "2e", 0.2212, 0.25, 0.7125], ["In", "2e", 0.6216, 0.25, 0.4696], ["Sb", "2e", 0.4109, 0.25, 0.0915], ["S", "2e", 0.0138, 0.25, 0.7531], ["S", "2e", 0.3505, 0.25, 0.3913], ["S", "2e", 0.475, 0.25, 0.7447], ["S", "2e", 0.6463, 0.25, 0.0896], ["S", "2e", 0.8345, 0.25, 0.4341], ["S", "2e", 0.8371, 0.25, 0.9185]], "relaxed_in": "r²SCAN+rVV10", "starting_structure": "a calculated one from the Alexandria database"}, "ground_state": {"method": "r²SCAN+rVV10", "program": "dft", "energy_above_hull_meV_per_atom": 32, "magnetic_order": "none"}, "notes_on_the_results": {"notes": ["The bands have a gap of 1.84 eV, against a gap of 1.87 eV without spin–orbit coupling.", "Within 0.3 eV of their bottom, the conduction bands have minima at a point near k = (0.27, 0, −0.22) (2 valleys), at the zone-boundary point k = (0, 0, 0.5) (one valley), at a point near k = (0, 0.15, 0) (2 valleys, 0.05 eV higher), at the zone-boundary point k = (0, 0.5, 0) (one valley, shared by 2 bands, 0.07 eV higher) and further off at other points. Here k is in the reciprocal axes of the conventional cell. Valleys with a barrier of under 15 meV between them count as one. Where two bands cross, the interpolation can make the crossing look like a valley.", "The sums count the calculated bands' states within 1.2 eV of the band edges, with BoltzTraP2's limit on the Fermi function's argument (fd._FD_XMAX) set to 60. For the second set, our script finds the mean squared velocity at each energy in bins of 0.005 meV, on up to eight randomly shifted k-meshes.", "BoltzTraP2 interpolated the bands from 2,863 k-points that symmetry leaves distinct, and misses further points near the edges by about 1 meV. The crystal's lattice planes lie up to 11.2 Å apart, so each k-point near a band edge was put on a line of 16 across the zone, at right angles to those planes. As a check, the sums were repeated with lines of half as many, and with a Fourier series that is smoother from one line to the next, each time with other random shifts. That changes the given tables of Seebeck coefficients and conductivities by 1% or less, with a coefficient's size taken as at least 86 μV/K and at most 500.", "The undoped values hang on the gap, and the coefficient above all on the assumption that electrons and holes have the same relaxation time. At 900 K they hold only for a perfect crystal, since a real one's defects can outnumber so few carriers. At 300 and 600 K so few carriers cross the gap that they aren't given."]}, "run_times": {"this_property": ["r²SCAN single point (20 atoms, 18 k-points): 9 s on 4 vCPUs (AMD EPYC).", "r²SCAN single point (20 atoms, 84 k-points): 9 s on 16 vCPUs (AMD EPYC).", "r²SCAN single point with band energies, 4 runs (20 atoms, 18 k-points): from 6 s (bands at 20 k-points) to 13 s (bands at 72 k-points) on 16 vCPUs (AMD EPYC), summing to 39 s.", "r²SCAN+SOC single point with band energies, 4 runs (20 atoms, 18 k-points): from 27 s (bands at 28 k-points) to 84 s (bands at 159 k-points) on 16 vCPUs (AMD EPYC), summing to 4.2 min.", "r²SCAN+SOC single point with band energies, 12 runs (20 atoms, 18 k-points): from 2.0 min to 9.1 min (both of those: bands at 207 k-points) on 16 vCPUs (Intel Xeon), summing to 52 min.", "BoltzTraP2, band interpolation and Boltzmann transport, 3 runs (20 atoms, 19 bands): from 36 s (1,443 irreducible k-points) to 76 s (2,863 irreducible k-points) on 4 vCPUs (AMD EPYC), summing to 2.8 min.", "BoltzTraP2, band interpolation and search for valleys (20 atoms, 19 bands, 381 irreducible k-points): 2 s on 4 vCPUs (Intel Xeon).", "Together these used 15 vCPU-hours."]}}